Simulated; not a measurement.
{"material": "amorphous Sn₄₀Zn₂₉Al₁₈Ga₁₃ oxide", "family": "amorphous oxide semiconductors", "design": {"base": "Sn", "second": "Ga", "second_percent": 13, "third": "Al", "third_percent": 18, "fourth": "Zn", "fourth_percent": 29}, "nominal_atomic_percent": {"Al": 7.05, "Ga": 5.09, "O": 60.86, "Sn": 15.66, "Zn": 11.35}, "method": "One cell of this glass, which learned potentials quenched from the melt and DFT then relaxed. One cell's values scatter about the glass's. Springs kept the hot anions from pairing. So fast a quench leaves more disorder than a real glass has, and the composition may really crystallise or unmix. VASP then calculated the cells in r²SCAN+rVV10 at one k-point, without spin. A cell counts as relaxed if no force is over 0.15 eV/Å. A learned potential proposes how the ions follow a strain or a field, and directions in which it slides are pinned. That can leave one cell's modulus a fifth too high. The moduli are Voigt's averages, an upper bound. Neighbours are counted within 1.32 times the cation's usual distance to its three nearest anions, and their means are over the cations. The mean bond length averages each kind of bond's median. The formation energy is from the elements' crystals and molecules, whose runs had their own cutoff and k-meshes, with no correction. The electrons' responses are plain r²SCAN's. ε∞ is from our DFT code, by perturbation theory on a 3×3×3 mesh, with the cells as VASP had relaxed them. The ions' part of κ is VASP's, with Born charges from a finite field at one k-point. The spectrum is VASP's, of independent electrons on a 3×3×3 mesh, with the empty bands raised by HSE06's shift. Tauc's line is fitted where α is 30,000 to 200,000 per cm, and no gap is given where it ends well below the cells' lowest transitions. The index is at 633 nm, from our DFT code's ε∞, with that spectrum's dispersion.", "check_against_measurements": {"summary": "Against measurements on dense films and bulk glasses of oxides and oxynitrides, this method's mean error, and its root-mean-square error in a change, were: density 1% low and 5% (45 cases); Young's modulus 18% low and 21% (29 cases); index 1% high and 3% (34 cases); dielectric constant κ 3% low and 37% (76 cases); Tauc gap 13% low and 23% (31 cases, and 1 with no value). Over amorphous materials of all sorts, they were 1% high and 2% for 50 bond lengths, and 1% high and 13% for 53 coordination numbers. No formation energy or thermal conductivity was compared. Those cases had ε∞ from VASP's finite field at one k-point, so the index and κ with our DFT code's ε∞ haven't been compared with measurements.", "properties": {"density": {"bar": "met", "least_change_taken_as_resolved": "12%"}, "Young's modulus": {"bar": "missed, with an error in a change of 21% (23% among films), against a bar of 11% and 64% for predicting no change", "least_change_taken_as_resolved": "26%"}, "refractive index": {"bar": "missed, with an error in a change of 4.1% among films, against a bar of 3.5% and 19% for predicting no change", "least_change_taken_as_resolved": "7%"}, "dielectric constant κ": {"bar": "missed, with an error in a change of 37% (45% among films), against a bar of 15% and 90% for predicting no change", "least_change_taken_as_resolved": "57%"}, "mean bond length": {"bar": "missed, with an error in a change of 2.7% among films, against a bar of 2% and 22% for predicting no change", "least_change_taken_as_resolved": "4%"}, "mean coordination number": {"bar": "missed, with an error in a change of 13% (15% among films), against a bar of 10% and 69% for predicting no change", "least_change_taken_as_resolved": "17%"}}}, "atoms_in_the_cell": {"Al": 7, "Ga": 5, "O": 59, "Sn": 15, "Zn": 11}, "density_g_per_cm3": 5.75, "youngs_modulus_gpa": 140.185, "mean_coordination": 5.158, "mean_bond_length_angstrom": 1.996, "formation_energy_ev_per_atom": -2.04, "static_dielectric_constant": 12.513, "refractive_index": 1.998, "bulk_modulus_gpa": 111.611, "shear_modulus_gpa": 54.307, "electronic_dielectric_constant": 3.855, "hse06_gap_between_levels_at_gamma_ev": 2.822, "failures": [], "structure_from_the_learned_potential": {"cubic_cell_side_angstrom": 10.472, "positions_angstrom": {"Al": [[7.26, 2.293, 2.053], [1.368, 7.892, 1.523], [9.823, 6.806, 9.661], [10.196, 3.138, 1.703], [4.25, 3.9, 3.865], [8.957, 6.493, 5.307], [6.276, 7.247, 6.333]], "Ga": [[0.418, 8.677, 4.356], [3.601, 1.369, 10.131], [9.666, 4.145, 7.475], [3.901, 4.496, 6.585], [1.921, 4.922, 1.724]], "O": [[0.442, 4.498, 2.887], [1.03, 3.613, 0.558], [0.293, 1.738, 2.721], [9.009, 4.516, 1.228], [4.87, 7.842, 9.487], [10.45, 6.938, 0.844], [3.383, 2.753, 7.023], [4.429, 7.44, 4.466], [2.674, 5.407, 7.741], [7.52, 5.847, 6.262], [8.249, 0.184, 5.869], [0.246, 10.447, 4.782], [0.239, 0.104, 7.621], [4.979, 6.038, 6.901], [9.859, 7.222, 3.886], [2.228, 8.682, 0.233], [7.524, 7.053, 1.897], [3.238, 0.896, 1.371], [8.595, 3.189, 8.868], [3.0, 4.721, 4.892], [5.726, 4.986, 3.715], [5.493, 0.173, 4.596], [10.324, 5.348, 6.088], [5.088, 6.387, 1.344], [0.082, 5.479, 8.762], [2.773, 5.546, 0.044], [8.179, 6.222, 9.732], [8.002, 0.312, 8.547], [4.847, 0.031, 9.856], [6.368, 3.564, 1.113], [0.668, 9.075, 2.538], [6.145, 1.015, 1.783], [0.709, 3.093, 8.04], [1.989, 8.113, 8.061], [9.956, 8.371, 8.911], [8.484, 3.195, 6.291], [1.806, 7.843, 5.309], [3.635, 3.187, 9.796], [2.134, 6.628, 2.432], [7.7, 2.557, 3.734], [5.923, 5.184, 9.624], [5.309, 8.944, 2.108], [5.808, 1.023, 7.382], [7.007, 7.787, 4.711], [2.945, 9.953, 3.599], [1.059, 2.412, 5.338], [3.752, 2.109, 3.97], [5.364, 3.402, 5.572], [3.549, 4.101, 2.231], [2.354, 0.767, 8.896], [8.354, 10.211, 2.917], [7.112, 8.952, 10.234], [2.868, 0.378, 6.015], [8.737, 2.111, 1.079], [7.21, 8.374, 7.49], [9.674, 7.948, 6.186], [10.455, 0.22, 0.015], [4.785, 8.627, 6.93], [8.508, 5.259, 4.004]], "Sn": [[6.064, 9.746, 8.496], [1.789, 4.302, 9.266], [6.499, 7.081, 0.007], [9.301, 6.105, 2.371], [4.557, 0.356, 2.773], [5.826, 7.045, 3.147], [9.016, 9.427, 7.333], [1.141, 9.622, 9.259], [1.753, 1.053, 3.971], [1.633, 1.551, 7.128], [4.588, 1.481, 5.894], [4.574, 4.547, 0.549], [7.687, 4.269, 10.203], [7.211, 4.146, 4.976], [3.731, 7.205, 8.003]], "Zn": [[2.761, 6.574, 4.214], [3.525, 9.022, 5.327], [0.847, 6.984, 6.894], [0.889, 4.261, 4.8], [9.129, 1.354, 9.749], [10.025, 0.006, 1.86], [9.121, 1.153, 4.316], [7.141, 9.788, 1.477], [4.099, 9.021, 0.505], [7.225, 9.707, 4.497], [7.642, 1.671, 7.108]]}}, "structure_relaxed_by_dft": {"cubic_cell_side_angstrom": 10.476, "positions_angstrom": {"Al": [[7.265, 2.293, 2.054], [1.368, 7.901, 1.529], [9.828, 6.813, 9.666], [10.2, 3.142, 1.699], [4.248, 3.901, 3.868], [8.948, 6.508, 5.308], [6.265, 7.254, 6.328]], "Ga": [[0.423, 8.677, 4.376], [3.596, 1.369, 10.137], [9.67, 4.152, 7.477], [3.891, 4.496, 6.588], [1.922, 4.928, 1.725]], "O": [[0.435, 4.505, 2.885], [1.027, 3.613, 0.551], [0.286, 1.748, 2.726], [9.006, 4.514, 1.229], [4.867, 7.832, 9.493], [10.46, 6.942, 0.846], [3.382, 2.749, 7.037], [4.462, 7.443, 4.491], [2.655, 5.417, 7.739], [7.51, 5.849, 6.261], [8.256, 0.189, 5.87], [0.262, 10.458, 4.798], [0.23, 0.108, 7.624], [4.976, 6.037, 6.908], [9.875, 7.216, 3.889], [2.224, 8.687, 0.235], [7.533, 7.061, 1.893], [3.243, 0.9, 1.384], [8.596, 3.189, 8.872], [2.993, 4.723, 4.89], [5.722, 4.99, 3.712], [5.499, 0.175, 4.605], [10.319, 5.356, 6.085], [5.1, 6.384, 1.346], [0.079, 5.481, 8.77], [2.779, 5.553, 0.037], [8.185, 6.227, 9.74], [7.999, 0.312, 8.55], [4.844, 0.028, 9.851], [6.37, 3.554, 1.104], [0.676, 9.087, 2.549], [6.147, 1.014, 1.796], [0.715, 3.097, 8.032], [1.983, 8.119, 8.071], [9.949, 8.38, 8.918], [8.483, 3.199, 6.29], [1.823, 7.838, 5.326], [3.639, 3.191, 9.796], [2.149, 6.642, 2.434], [7.713, 2.564, 3.732], [5.925, 5.183, 9.621], [5.311, 8.942, 2.115], [5.811, 1.02, 7.381], [7.033, 7.782, 4.713], [2.95, 9.952, 3.606], [1.069, 2.412, 5.334], [3.75, 2.11, 3.969], [5.359, 3.401, 5.555], [3.552, 4.104, 2.233], [2.35, 0.762, 8.898], [8.364, 10.208, 2.919], [7.101, 8.959, 10.234], [2.876, 0.374, 6.027], [8.746, 2.107, 1.082], [7.211, 8.374, 7.487], [9.687, 7.959, 6.178], [10.464, 0.22, 0.016], [4.789, 8.627, 6.94], [8.497, 5.274, 4.005]], "Sn": [[6.067, 9.753, 8.493], [1.788, 4.302, 9.268], [6.502, 7.085, 0.005], [9.303, 6.108, 2.373], [4.563, 0.348, 2.782], [5.841, 7.044, 3.147], [9.016, 9.431, 7.331], [1.137, 9.626, 9.26], [1.757, 1.055, 3.955], [1.629, 1.543, 7.124], [4.588, 1.482, 5.9], [4.578, 4.549, 0.549], [7.689, 4.274, 10.206], [7.209, 4.15, 4.977], [3.724, 7.208, 8.008]], "Zn": [[2.783, 6.582, 4.218], [3.527, 9.029, 5.339], [0.853, 6.968, 6.898], [0.884, 4.264, 4.801], [9.129, 1.348, 9.753], [10.025, 0.001, 1.857], [9.139, 1.166, 4.326], [7.15, 9.787, 1.479], [4.098, 9.02, 0.503], [7.233, 9.712, 4.502], [7.643, 1.684, 7.117]]}}, "run_times": ["r²SCAN response to a field in our DFT code, 4 runs (97 to 102 atoms): 24 to 28 s each on one H100."]}